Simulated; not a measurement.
{"formula": "Y4AgSe2S", "space_group": "P2/m", "property": "plasma frequency and Fermi velocity", "method": {"name": "r²SCAN", "program": "The DFT code and BoltzTraP2 26.3.1", "known_error": "In our tests on 28 metals, its plasma frequencies missed the measured ones by 13% in the median and were mostly too high, most of all in the magnets Fe and FeSn, at 1.7 and 2.6 times the measured."}, "notes": ["BoltzTraP2 interpolated the bands from 2194 irreducible k-points. The sums over the Fermi surface are at 300 K, without spin–orbit coupling. The plasma frequency is Drude's, unscreened. All electrons are taken to have one mean free path λ, which isn't calculated. Correlations that make electrons heavier are left out."], "structure": {"cell": {"a": 7.084, "b": 4.001, "c": 7.124, "beta": 108.86}, "sites": [["Ag", "1a", 0, 0, 0], ["Y", "2m", 0.2399, 0, 0.74], ["Y", "2n", 0.2454, 0.5, 0.2539], ["Se", "1e", 0.5, 0.5, 0], ["Se", "1g", 0.5, 0, 0.5], ["S", "1f", 0, 0.5, 0.5]], "relaxed_in": "r²SCAN", "starting_structure": "a calculated one from the Alexandria database"}, "values": {"plasma_frequency_eV": 3.1, "rms_fermi_velocity_1e5_m_per_s": 3.84, "resistivity_times_mean_free_path_1e-16_ohm_m2": 21.4, "lowest_plasma_frequency_eV": 2.76, "highest_plasma_frequency_eV": 3.52, "resistivity_times_mean_free_path_along_best_axis_1e-16_ohm_m2": 17.0, "resistivity_times_mean_free_path_along_worst_axis_1e-16_ohm_m2": 25.7}, "ground_state": {"method": "r²SCAN", "program": "dft", "energy_above_hull_meV_per_atom": 52, "magnetic_order": "none"}, "notes_on_the_results": {"notes": ["The plasma frequency is 3.52 eV at 18° from the normal to the bc plane, 2.96 along b and 2.76 at 18° from c, with a root mean square of 3.10. On their own k-mesh, these sums have 0.59 states per eV and atom at the Fermi level.", "The resistivity times λ is 17.0 × 10⁻¹⁶ Ω m² at 12° from the normal to the bc plane, 23.5 along b and 25.7 at 12° from c, with a harmonic mean of 21.4."]}, "run_times": {"this_property": ["r²SCAN single point with band energies, 7 runs (8 atoms, 240 k-points): from 11 s (bands at 288 k-points) to 35 s (bands at 2,194 k-points) on 16 vCPUs (AMD EPYC), summing to 1.9 min.", "BoltzTraP2, band interpolation and Boltzmann transport, 4 runs (8 atoms, 5 bands): from 3 s (113 irreducible k-points) to 20 s (2,194 irreducible k-points) on 4 vCPUs (AMD EPYC), summing to 31 s.", "Together these used 33 vCPU-minutes."]}}